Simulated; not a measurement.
{"formula": "LaNiCuAs2", "space_group": "I-4m2", "property": "plasma frequency and Fermi velocity", "method": {"name": "r²SCAN", "program": "The DFT code and BoltzTraP2 26.3.1", "known_error": "In our tests on 28 metals, its plasma frequencies missed the measured ones by 13% in the median and were mostly too high, most of all in the magnets Fe and FeSn, at 1.7 and 2.6 times the measured."}, "notes": ["BoltzTraP2 interpolated the bands from 210 irreducible k-points. The sums over the Fermi surface are at 300 K, without spin–orbit coupling. The plasma frequency is Drude's, unscreened. All electrons are taken to have one mean free path λ, which isn't calculated. Correlations that make electrons heavier are left out."], "values": {"plasma_frequency_eV": 3.97, "rms_fermi_velocity_1e5_m_per_s": 4.6, "resistivity_times_mean_free_path_1e-16_ohm_m2": 15.1, "lowest_plasma_frequency_eV": 3.78, "highest_plasma_frequency_eV": 4.07, "resistivity_times_mean_free_path_along_best_axis_1e-16_ohm_m2": 14.6, "resistivity_times_mean_free_path_along_worst_axis_1e-16_ohm_m2": 16.1}, "structure": {"cell": {"a": 4.052, "c": 11.005}, "sites": [["La", "2a", 0, 0, 0], ["Ni", "2c", 0, 0.5, 0.25], ["Cu", "2d", 0, 0.5, 0.75], ["As", "4e", 0, 0, 0.3653]], "relaxed_in": "r²SCAN", "starting_structure": "a calculated one from the Alexandria database"}, "ground_state": {"method": "r²SCAN", "program": "dft", "energy_above_hull_meV_per_atom": 56, "magnetic_order": "none"}, "notes_on_the_results": {"notes": ["The plasma frequency is 4.07 eV in the ab plane and 3.78 along c, with a root mean square of 3.97. On their own k-mesh, these sums have 0.52 states per eV and atom at the Fermi level.", "The resistivity times λ is 14.6 × 10⁻¹⁶ Ω m² in the ab plane and 16.1 along c, with a harmonic mean of 15.1."]}, "run_times": {"this_property": ["r²SCAN single point with band energies, 3 runs (5 atoms, 512 k-points): from 14 s (bands at 89 k-points) to 36 s (bands at 320 k-points) on 4 vCPUs (AMD EPYC), summing to 74 s.", "BoltzTraP2, band interpolation and Boltzmann transport, 2 runs (5 atoms, 3 bands): 5 s (89 irreducible k-points) and 6 s (210 irreducible k-points) on 4 vCPUs (Intel Xeon).", "Together these used 5.7 vCPU-minutes."]}}